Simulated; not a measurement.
{"formula": "BaLaAgTe3", "space_group": "P2_1/m", "property": "dielectric response", "method": {"name": "r²SCAN perturbation theory for the field, and r²SCAN+rVV10 finite displacements for the vibrations, at 0 K", "program": "dft", "known_error": "In our tests against measurements, in r²SCAN, electronic permittivities over 5, in transition metals' compounds, were typically 16% too high (12 crystals), and static ones under 20 in those compounds were 13% off (10, mostly measured at room temperature)."}, "notes": ["In our tests on crystals that have gaps under 1.5 eV and no Pb or Bi, the electronic permittivity was up to 40% off.", "The indices and the reflectance, at normal incidence, hold well below the gap and above the vibrations, and the polarisability is by Clausius and Mossotti's relation. A single permittivity is a mean over directions, and the single index and the reflectance follow from the mean electronic permittivity. The principal indices are listed lowest first, and the birefringence is their spread.", "Tensors have x along a and y in the plane of a and b, and a Born tensor is that of the atom at its site's listed position, with a row for each direction of the field. An element's sites are numbered in the structure's order.", "The listed frequencies are harmonic, at Γ and transverse, with each degenerate set given once. Stability away from Γ wasn't calculated.", "The values leave out spin–orbit coupling.", "The remaining notes are on the crystal's structure and ground state.", "r²SCAN+rVV10 puts Cu's and Ag's filled d levels too high, so such a compound's gap is typically 0.6 to 1.1 eV too narrow, and can close.", "With spin–orbit coupling a gap in r²SCAN+rVV10 is usually too narrow, so it needn't be nearer the real one than the gap without."], "caution": "Some of these results are doubtful; see the notes after them.", "values": {"static_permittivity": 13.6, "electronic_permittivity": 7.1, "ionic_permittivity": 6.47, "refractive_index": 2.67, "principal_refractive_indices": [2.55, 2.711, 2.731], "birefringence": 0.181, "reflectance_below_the_gap": 0.206, "electronic_polarisability_Å3_per_formula_unit": 34.2, "static_permittivity_tensor": [[12.9, 0, 1.0], [0, 14.3, 0], [1.0, 0, 13.5]], "electronic_permittivity_tensor": [[6.65, 0, 0.32], [0, 7.46, 0], [0.32, 0, 7.2]], "born_charges_e": [{"site": "Ag", "mean": 0.76, "tensor": [[0.66, 0, -0.01], [0, 0.99, 0], [0.15, 0, 0.62]]}, {"site": "Ba", "mean": 2.88, "tensor": [[2.95, 0, -0.62], [0, 2.75, 0], [-0.52, 0, 2.93]]}, {"site": "La", "mean": 3.79, "tensor": [[3.23, 0, 1.17], [0, 4.36, 0], [0.92, 0, 3.8]]}, {"site": "Te1", "mean": -2.47, "tensor": [[-2.46, 0, 0], [0, -2.87, 0], [-0.15, 0, -2.08]]}, {"site": "Te2", "mean": -2.66, "tensor": [[-2.9, 0, -0.2], [0, -2.99, 0], [-0.2, 0, -2.09]]}, {"site": "Te3", "mean": -2.3, "tensor": [[-1.48, 0, -0.33], [0, -2.24, 0], [-0.2, 0, -3.17]]}], "infrared_active_frequencies_cm-1": [32, 42, 60, 76, 77, 93, 96, 96, 103, 105, 113, 115, 124, 130, 147], "permittivity_that_each_adds": [0.27, 0.01, 0.0, 0.41, 0.01, 0.32, 1.0, 0.02, 0.95, 0.4, 0.05, 1.93, 0.01, 0.7, 0.38], "other_optical_frequencies_cm-1": [33, 40, 44, 52, 66, 76, 81, 81, 96, 97, 105, 108, 110, 111, 117, 121, 136, 146], "highest_polar_longitudinal_frequency_cm-1": 164}, "structure": {"cell": {"a": 9.492, "b": 4.59, "c": 10.099, "beta": 103.83}, "sites": [["Ag", "2e", 0.0801, 0.25, 0.0812], ["Ba", "2e", 0.1893, 0.25, 0.7418], ["La", "2e", 0.6763, 0.25, 0.6649], ["Te", "2e", 0.0978, 0.25, 0.3683], ["Te", "2e", 0.5616, 0.25, 0.3337], ["Te", "2e", 0.766, 0.25, 0.9876]], "relaxed_in": "r²SCAN+rVV10", "starting_structure": "a calculated one from the Alexandria database"}, "ground_state": {"method": "r²SCAN+rVV10", "program": "dft", "energy_above_hull_meV_per_atom": 24, "magnetic_order": "none"}, "notes_on_the_results": {"notes": ["The least direct gap is only 1.06 eV in r²SCAN+rVV10, whose gaps are usually too narrow, so the electronic permittivity and the figures that grow with it may be too large. In our tests r²SCAN's ε∞ was 7% above measurement in GaAs, but 29% in Cu₂O, whose band edge has d states.", "Of the 6.47 that the ions add to the mean permittivity, 1.93 comes from the vibration at 115 cm⁻¹ (kinetic energy 46% Te and 46% La), 1.00 from that at 96 cm⁻¹ (63% Ba and 28% Te) and 0.95 from that at 103 cm⁻¹ (62% Te, 24% Ag and 12% Ba). The lowest vibration that adds 0.1 or more is at 32 cm⁻¹ (46% Te, 34% Ag and 13% Ba), and adds 0.27. The polar vibrations' mean frequency, weighted by what each adds and taken over inverse squares, is 89 cm⁻¹.", "The lowest optical vibration's kinetic energy is 46% Te, 34% Ag and 13% Ba, and the highest one's 63% La and 32% Te.", "The structure's symmetry forbids piezoelectricity.", "The remaining notes are on the crystal's structure and ground state.", "The crystal lies 24 meV per atom above another structure of this formula, one built by analogy with a form of BaYAgTe₃, in space group Cmcm."]}, "run_times": {"this_property": ["r²SCAN+rVV10 finite-difference Γ-point phonons with their ground state (12 atoms, 60 k-points): 3.9 min on 16 vCPUs (Intel Xeon).", "r²SCAN DFPT permittivity and Born charges with their ground state (12 atoms, 60 k-points, further k-points of its own for the field's response): 97 s on 16 vCPUs (Intel Xeon).", "Together these used 89 vCPU-minutes."]}}